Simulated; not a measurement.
{"formula": "RbWF6", "space_group": "P-1", "property": "a calculation that gave no result", "of": {"calculation": "magnetocrystalline anisotropy", "settings": {"functional": "r2SCAN", "self-consistent": false}}, "method": {"name": "magnetocrystalline anisotropy, for the crystal as relaxed in r²SCAN+U (U = 3 eV on W)", "program": "dft"}, "notes": ["The remaining notes are on the crystal's structure and ground state.", "The gap in r²SCAN+U may be too narrow, but a U on Mo or W can also open a gap in a crystal that is really a metal.", "The magnetic orders were compared without spin–orbit coupling, which is strong on W, and can change which is lowest.", "r²SCAN+U can choose the wrong magnetic order, or give one to a crystal that really has none.", "A U can give moments to a compound with one d electron that really has none, as it does the metal SrVO₃, and VO₂, whose ions really pair.", "With a U, an order of the d orbitals can distort a crystal far more than it really does."], "caution": "The crystal's structure or ground state is in some doubt; see the notes after the results.", "structure": {"cell": {"a": 4.941, "b": 5.145, "c": 5.175, "alpha": 96.52, "beta": 96.18, "gamma": 97.03}, "sites": [["Rb", "1a", 0, 0, 0], ["W", "1h", 0.5, 0.5, 0.5], ["F", "2i", 0.1877, 0.5821, 0.2939], ["F", "2i", 0.3023, 0.1866, 0.5811], ["F", "2i", 0.4348, 0.7099, 0.8113]], "relaxed_in": "r²SCAN+U (U = 3 eV on W)", "starting_structure": "a calculated one, made by putting other elements into a structure from the Materials Project or the Crystallography Open Database and relaxing it with the learned potential PET-OMat"}, "ground_state": {"method": "r²SCAN+U", "program": "dft", "energy_above_hull_meV_per_atom": 0, "magnetic_order": "ferromagnetic", "kind_of_order_is_decided_in_this_method": false}, "notes_on_the_results": {"notes": ["The anisotropy is not settled, since second variation couldn't be solved, and self-consistent runs alone aren't made for an order of so low a symmetry. The finest k-mesh has 128 points, with a smearing of 0.05 eV.", "The remaining notes are on the crystal's structure and ground state.", "The crystal's relaxation began in space group R-3 with 8 atoms in the primitive cell, and didn't keep that symmetry.", "The magnetic order is undecided, since the lowest states are too close to rank with confidence.", "The gap depends on the order: in r²SCAN+U and on the same k-points, another state, with opposed spins and no net moment, has a gap that is 0.09 eV wider."]}, "run_times": {"this_calculation": ["r²SCAN single point with force-theorem magnetic anisotropy, stopped by an error (8 atoms, 90 k-points, spin-polarised): 35 s on 16 vCPUs (Intel Xeon).", "r²SCAN single point, 2 runs (8 atoms, spin-polarised): 23 s (90 k-points) and 25 s (128 k-points) on 4 vCPUs (AMD EPYC).", "pymatgen, Ewald sums of magnetic dipoles: 2 s on 4 vCPUs (AMD EPYC).", "Together these used 13 vCPU-minutes."]}}